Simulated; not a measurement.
{"material": "amorphous Ga₂₆Ge₂₀Se₅₄", "nominal_atomic_percent": {"Ga": 26.0, "Ge": 20.0, "Se": 54.0}, "how_its_cells_were_made": "A learned potential (a NEP) cooled 6 melts of about 100 atoms (starting temperature 1200 K) at 0.7 K/ps, under 0.3 GPa, and another, PET-MAD, annealed them. VASP, in r²SCAN+rVV10 without spin, then relaxed each glass's atoms and volume at 0 K. The melts were cooled under a load, which was chosen to bring six trial glasses near their measured densities. So fast a quench leaves more disorder than a real glass has, and the composition may really crystallise or unmix.", "cell": "Number 2 of 6. One cell's values scatter about the glass's.", "atoms_in_the_cell": {"Ga": 26, "Ge": 20, "Se": 54}, "structure": {"method": "A learned potential's quench, last relaxed in r²SCAN+rVV10 by our DFT code.", "cubic_cell_side_angstrom": 13.741, "positions_angstrom": {"Ga": [[8.47, 5.39, 11.13], [12.78, 2.81, 0.12], [0.34, 9.84, 6.45], [6.35, 7.58, 13.61], [8.8, 6.59, 7.08], [3.96, 1.02, 12.55], [0.01, 10.67, 13.74], [5.17, 4.59, 1.88], [9.84, 1.89, 2.72], [10.48, 9.97, 1.88], [9.77, 10.5, 5.49], [0.62, 10.46, 10.49], [9.88, 3.4, 8.28], [1.38, 5.18, 7.82], [6.88, 2.65, 10.75], [3.64, 2.5, 8.99], [0.22, 1.98, 7.57], [4.3, 13.48, 2.37], [7.72, 7.65, 3.53], [4.14, 5.01, 11.65], [6.47, 9.71, 7.6], [4.08, 10.85, 12.73], [8.89, 12.26, 8.76], [5.48, 12.92, 9.54], [3.61, 11.54, 5.83], [7.76, 3.61, 5.02]], "Ge": [[11.28, 9.05, 12.1], [6.38, 0.92, 2.93], [2.67, 8.96, 9.21], [2.46, 9.99, 2.81], [6.5, 2.64, 1.17], [1.85, 6.61, 3.89], [11.87, 13.4, 0.61], [8.16, 10.08, 11.49], [13.45, 4.95, 9.58], [0.42, 6.19, 11.67], [3.02, 2.71, 5.7], [1.07, 3.4, 2.81], [13.4, 12.05, 3.89], [10.43, 1.04, 7.65], [13.73, 6.15, 0.67], [11.3, 5.41, 8.41], [7.13, 10.9, 2.2], [12.99, 12.48, 8.49], [3.74, 7.35, 5.96], [9.75, 5.24, 1.46]], "Se": [[5.33, 11.94, 0.76], [7.48, 12.52, 10.8], [5.98, 2.04, 5.01], [12.01, 10.43, 7.44], [9.27, 3.08, 10.77], [12.46, 0.44, 6.44], [5.73, 9.16, 11.82], [5.65, 11.97, 7.21], [3.77, 4.46, 7.57], [8.87, 2.96, 0.69], [10.04, 3.29, 4.62], [4.44, 6.05, 0.07], [12.21, 1.67, 2.27], [11.01, 11.75, 3.42], [8.77, 10.8, 0.38], [1.5, 7.67, 7.27], [13.08, 8.12, 10.57], [12.24, 11.39, 11.97], [0.42, 12.45, 1.49], [10.0, 8.08, 3.32], [7.13, 5.3, 3.24], [5.9, 1.5, 8.84], [2.94, 2.88, 11.27], [13.44, 5.49, 3.25], [8.56, 6.66, 13.21], [13.04, 2.6, 9.66], [6.35, 1.39, 12.77], [2.66, 6.53, 10.57], [3.58, 12.73, 11.08], [12.33, 8.84, 0.75], [2.34, 7.75, 1.86], [2.88, 13.18, 4.29], [7.08, 7.88, 5.91], [11.58, 4.9, 13.39], [0.54, 3.75, 5.98], [3.39, 4.53, 3.52], [2.01, 9.65, 12.77], [2.99, 1.16, 0.94], [10.84, 13.4, 9.65], [2.39, 0.87, 7.8], [1.22, 3.93, 0.36], [8.5, 13.66, 3.0], [9.55, 6.84, 9.54], [6.05, 8.57, 2.05], [2.02, 11.15, 7.54], [6.16, 4.94, 10.35], [7.74, 4.4, 7.32], [8.73, 13.41, 6.68], [0.25, 9.56, 4.09], [4.88, 8.1, 8.34], [8.6, 9.88, 8.65], [4.16, 9.5, 4.69], [12.82, 0.94, 12.48], [11.07, 6.67, 6.39]]}}, "density": {"method": "The volume that VASP's r²SCAN+rVV10 gave after the learned potential's quench.", "known_error": "It was about 4% under the measured density in 32 chalcogenide glasses and films.", "g_per_cm3": 4.82}, "thermal_conductivity": {"method": "Calculated by the harmonic theory of Allen and Feldman, in r²SCAN+rVV10 without spin, by our plane-wave PAW DFT code. That relaxed the cell's atoms again at its volume, to 0.003 eV/Å, and found its force constants by perturbation theory, at 420 eV and Γ. They were interpolated to 4×4×4 wavevectors, with the long-ranged forces of the Born charges. A mode's diffusivity sums its couplings to the others by the heat flux, and we gave that sum's delta function a Gaussian's standard deviation of 0.45 meV, which is four spacings of the lower half of the modes. The modes have Bose–Einstein statistics, and the structure is frozen at every temperature. Anharmonicity, the long free paths of sound waves, any electrons' heat and a film's interfaces are left out.", "known_error": "It usually reads low, and it failed its check on changes. For about 35 chalcogenide glasses and films at room temperature, it gave a median of about 0.75 of the measured value, and 0.6 to 1.15 for eight in ten. Most bulk selenides read about 0.7, as did Ge₂Sb₂Te₅, the best-measured film, while one laboratory's films and two Te-rich glasses mostly read high. It followed the changes among bulk Ge–Ga–Se glasses, but among like tellurides it did worse than assuming none. Other temperatures are unchecked, and many such glasses soften or crystallise below 600 K.", "at_300_k_w_per_m_k": 0.239, "along_x_y_and_z_at_300_k_w_per_m_k": [0.232, 0.247, 0.238], "by_temperature_w_per_m_k": {"100 K": 0.205, "150 K": 0.224, "200 K": 0.232, "250 K": 0.236, "300 K": 0.239, "400 K": 0.241, "500 K": 0.242, "600 K": 0.243}}, "dielectric_response": {"method": "Perturbation theory in r²SCAN+rVV10 by our DFT code, on one shifted k-point, with the ions' part from the harmonic modes at Γ. One soft mode can dominate that part in a cell.", "known_error": "These weren't checked against measurements, and defect levels in a quenched cell's gap can inflate them. In 99 chalcogenide cells the electronic constant was a median 6% above that of a method in VASP, and the static one 9%. In this cell, the program warned that the k-points may be too few for this response.", "electronic_dielectric_constant": 8.88, "static_dielectric_constant": 20.3, "mean_born_charges_e": {"Ga": 2.51, "Ge": 2.15, "Se": -2.0}}, "run_times": ["r²SCAN+rVV10 relaxation, perturbation theory with a field and Allen–Feldman sums in our DFT code (100 atoms): 2,133 s on 16 vCPUs (AMD EPYC)."]}